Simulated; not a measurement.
{"formula": "CaZn2Si2O7·H2O", "space_group": "Aea2", "property": "piezoelectric response", "method": {"name": "r²SCAN, from the Berry phases and stresses of strained cells, the Born charges and the vibrations at Γ, at 0 K", "program": "dft", "known_error": "In our tests of r²SCAN on three crystals like wurtzite, d₃₃ was 2 to 20% from the measured one, and a soft crystal's coefficients, or those whose electrons' and atoms' parts largely cancel, can be much further off."}, "notes": ["The H nuclei's zero-point motion is left out, and can change the response greatly where a hydrogen bond is short or a group of atoms turns easily.", "The coefficients are the independent ones of one domain, in Voigt's notation, with x along a and y in the plane of a and b. e is for a held strain, and d for a free crystal. Both change sign in the inverted crystal.", "The remaining notes are on the crystal's structure and ground state.", "The gap in r²SCAN is typically 20 to 30% too narrow, by our tests."], "structure": {"cell": {"a": 12.492, "b": 6.292, "c": 8.537}, "sites": [["Ca", "4a", 0, 0, 0], ["Zn", "8b", 0.2472, 0.2421, 0.3824], ["H", "8b", 0.0469, 0.421, 0.8392], ["Si", "8b", 0.1183, 0.0038, 0.6227], ["O", "4a", 0, 0, 0.2684], ["O", "4a", 0, 0, 0.7133], ["O", "8b", 0.122, 0.3014, 0.0042], ["O", "8b", 0.128, 0.2243, 0.5272], ["O", "8b", 0.2069, 0.4936, 0.2628]], "relaxed_in": "r²SCAN", "starting_structure": "a measured one from the Crystallography Open Database"}, "values": {"largest_longitudinal_e_C_per_m2": 0.36, "largest_longitudinal_d_pC_per_N": 4.6, "largest_shear_d_pC_per_N": 10.4, "size_of_hydrostatic_d_pC_per_N": 1.8, "largest_longitudinal_g_mV_m_per_N": 65.1, "largest_thickness_coupling_k2_percent": 1.3, "largest_shear_thickness_coupling_k2_percent": 7.0, "largest_clamped_film_e31f_C_per_m2": 0.63, "largest_harvesting_figure_GPa": 5.8, "e_C_per_m2": {"e15": 0.5, "e24": 0.03, "e31": 0.04, "e32": -0.4, "e33": -0.25}, "d_pC_per_N": {"d15": 10.4, "d24": 0.8, "d31": 2.0, "d32": -2.8, "d33": -1.0}, "elastic_constants_GPa": {"C11": 149, "C12": 63.8, "C13": 76.1, "C22": 159, "C23": 81.6, "C33": 170, "C44": 42.1, "C55": 47.9, "C66": 37.2}}, "ground_state": {"method": "r²SCAN", "program": "dft", "energy_above_hull_meV_per_atom": 2, "magnetic_order": "none"}, "notes_on_the_results": {"notes": ["The longitudinal e is largest in size along (x, y, z) = (0.85, 0.00, 0.52), at +0.36 C/m². Of that, −0.37 comes from the electrons with the atoms held, and +0.73 from the atoms' shifts.", "A plate's most nearly longitudinal thickness vibration has a coupling k² of up to 1.3%, with the plate's normal along (x, y, z) = (0.87, 0.00, 0.49). Along it, the static permittivity with the cell held is 7.6, and the stiffness against stretching is 159 GPa. A shear thickness vibration's k² is up to 7.0%, with the normal along a. Its motion is along (x, y, z) = (0.00, 0.00, 1.00), with an e of 0.50 C/m² in size and a stiffness at zero field of 47.9 GPa. The static permittivity along that normal is 7.8.", "In a film that its substrate holds in the plane, the transverse coefficient e₃₁,f, which is the charge on its faces for a stretch in the plane, is up to 0.63 C/m² in size, with the film's normal along (x, y, z) = (0.83, 0.00, 0.55). With that normal, e₃₁,f is −0.63 C/m² for a stretch along (x, y, z) = (−0.55, 0.00, 0.83), against −0.38 for one across that. Of the −0.63, +0.33 comes from the electrons with the atoms held, and −0.96 from the atoms' shifts. The harvesting figure e₃₁,f²/ε is up to 5.8 GPa, with the normal along (x, y, z) = (0.83, 0.00, 0.56), where the film's relative permittivity is 7.6.", "In size, the largest longitudinal d is 4.6 pC/N, along (x, y, z) = (0.83, 0.00, 0.56). The largest voltage coefficient g of a plate with electrodes on its faces, which is d over the free crystal's permittivity, both along its normal, is 65.1 mV m/N, along (x, y, z) = (0.82, 0.00, 0.58). The largest shear coefficient of any cut is 10.4 pC/N in size, with the field along a, and the shear in a plane that contains the field. The hydrostatic coefficient, which is the polarisation that an equal pressure on all sides gives, is 1.8 pC/N in size. For a field along the polar axis, in whichever sense gives the larger result, the least of the three principal strain coefficients is −2.0 pC/N."]}, "run_times": {"this_property": ["r²SCAN DFPT Γ-point phonons, permittivity and Born charges with their ground state (30 atoms, 30 k-points, further k-points of its own for the field's response): 89 s on 16 vCPUs (AMD EPYC).", "r²SCAN single point with Berry-phase polarisation, 7 runs (30 atoms, 50 k-points): 25 to 38 s each on 4 vCPUs (AMD EPYC), summing to 3.5 min.", "Together these used 38 vCPU-minutes."]}}